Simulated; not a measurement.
{"formula": "TiPd3In2", "space_group": "P4/mmm", "property": "electric field gradients and quadrupole couplings", "method": {"name": "r²SCAN", "program": "our DFT code", "known_error": "In our tests on 74 crystals, 83 quadrupole couplings of various elements lay typically 10% from the measured ones, and within 25% four times in five, though small ones can be far off."}, "notes": ["The gradients are for atoms at rest. Vzz is the tensor's principal value of largest size. A coupling is the size of eQVzz/h, for the isotope's tabulated quadrupole moment Q (Stone, IAEA, INDC(NDS)-0833, 2021). A site's number counts its element's sites in the structure's order.", "Spin–orbit coupling is left out, which can move the gradients at and beside In. In our tests it moved some heavy elements' by next to nothing, and Bi's in Bi₂Se₃ by over half."], "caution": "Some of these results are doubtful; see the notes after them.", "structure": {"cell": {"a": 3.282, "c": 9.412}, "sites": [["Ti", "1a", 0, 0, 0], ["Pd", "1d", 0.5, 0.5, 0.5], ["Pd", "2h", 0.5, 0.5, 0.1476], ["In", "2g", 0, 0, 0.3272]], "relaxed_in": "r²SCAN", "starting_structure": "a calculated one from the Alexandria database"}, "values": {"sites": {"Ti": {"Vzz_1e21_V_per_m2": 1.54, "asymmetry": 0.0, "isotope": "49Ti", "quadrupole_coupling_size_MHz": 9.17, "highest_NQR_line_MHz": 1.97}, "Pd1": {"Vzz_1e21_V_per_m2": null}, "Pd2": {"Vzz_1e21_V_per_m2": -5.77, "asymmetry": 0.0, "isotope": "105Pd", "quadrupole_coupling_size_MHz": 92.1, "highest_NQR_line_MHz": 27.6}, "In": {"Vzz_1e21_V_per_m2": -6.67, "asymmetry": 0.0, "Vzz_axis": "along c (towards a neighbouring Ti)", "isotope": "115In", "quadrupole_coupling_size_MHz": 124, "highest_NQR_line_MHz": 20.7}}}, "ground_state": {"method": "r²SCAN", "program": "our DFT code", "energy_above_hull_meV_per_atom": 13, "magnetic_order": "none"}, "notes_on_the_results": {"notes": ["In 10²¹ V/m², Vzz comes out as +0.24 (asymmetry 0.00) at Pd1. That isn't given as a value, since it changes much with the k-points.", "By Löwdin's projections, In's p orbital along the axis of Vzz holds 0.84 electrons, and the two across it 0.71 each on average. These counts move charge from anions to cations, so they compare only between sites with like neighbours, and to about 0.03 electron. In our tests an imbalance of under 0.2 electron followed the gradient poorly.", "The gradient at Pd2 is what is left of large parts that cancel. In our repeats of gradients over 0.3 × 10²¹ V/m² that passed our other checks, our DFT code's and VASP's sizes differed by over a quarter at 3 of 36 sites of Pd and 12 of 55 of Pt.", "At Ti and Pd2, a coarser mesh of k-points may change the gradient by up to a quarter, or by 0.04 × 10²¹ V/m² where it is small.", "The remaining notes are on the crystal's structure and ground state.", "Another structure of this formula, one from Alexandria in space group Cmmm, lies 9 meV per atom below the crystal."]}, "run_times": {"this_property": ["Our DFT code, r²SCAN single point with electric field gradients (6 atoms, 3,888 k-points): 14 s on 16 vCPUs (AMD EPYC).", "Our DFT code, r²SCAN single point with electric field gradients (6 atoms, 1,960 k-points): 22 s on 4 vCPUs (AMD EPYC).", "Our DFT code, r²SCAN single point (6 atoms, 864 k-points): 15 s on 4 vCPUs (AMD EPYC).", "Together these used 6.2 vCPU-minutes."]}}